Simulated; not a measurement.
{"material": "amorphous Si₅₈Al₁₅B₁₄Sr₁₃ oxynitride with 50% N", "nominal_atomic_percent": {"Al": 6.3, "B": 5.88, "N": 28.99, "O": 28.99, "Si": 24.37, "Sr": 5.46}, "how_its_cells_were_made": "The learned potential PET-MAD-S 1.6 cooled 6 melts of about 100 atoms (starting temperature 3900 to 4300 K) at 110 to 120 K/ps, with its pressure corrected to DFT's, to 45% of their starting temperature, and then to 300 K in a few ps. VASP, in r²SCAN+rVV10 without spin, then relaxed each glass's atoms and volume at 0 K. Springs kept the hot anions from pairing. So fast a quench leaves more disorder than a real glass has, and the composition may really crystallise or unmix.", "caution": "Some of these results are doubtful; see the notes after them.", "cell": "Number 2 of 6. One cell's values scatter about the glass's.", "atoms_in_the_cell": {"Al": 6, "B": 6, "N": 30, "O": 29, "Si": 25, "Sr": 6}, "structure": {"method": "A learned potential's quench, last relaxed in r²SCAN+rVV10 by our DFT code.", "cubic_cell_side_angstrom": 10.832, "positions_angstrom": {"Al": [[5.28, 2.92, 1.3], [10.78, 4.9, 10.51], [8.28, 2.14, 2.34], [2.4, 8.26, 6.53], [2.94, 8.44, 9.34], [4.6, 0.51, 4.05]], "B": [[10.26, 2.35, 0.32], [7.79, 0.07, 4.02], [2.48, 3.83, 0.91], [10.14, 0.73, 4.0], [0.45, 8.89, 8.92], [5.66, 2.24, 5.84]], "N": [[5.34, 2.64, 10.27], [10.81, 10.2, 3.9], [7.54, 7.37, 8.92], [2.85, 0.11, 3.48], [4.56, 2.07, 5.11], [0.15, 4.01, 6.33], [6.98, 1.89, 1.15], [9.91, 6.37, 7.55], [8.75, 8.19, 3.14], [2.03, 1.92, 6.45], [6.35, 10.65, 3.79], [7.91, 2.25, 9.08], [1.89, 2.55, 1.18], [8.18, 9.99, 5.18], [8.81, 0.73, 3.33], [0.81, 8.65, 7.53], [2.82, 4.37, 5.66], [2.58, 0.28, 0.84], [1.35, 9.24, 10.01], [1.74, 4.91, 0.2], [10.29, 3.26, 10.02], [9.57, 6.19, 10.41], [6.32, 9.3, 7.05], [1.56, 6.46, 6.21], [6.78, 2.23, 6.51], [10.62, 1.82, 4.7], [10.19, 1.58, 7.56], [3.74, 8.63, 7.73], [6.31, 7.88, 4.46], [10.08, 7.77, 5.17]], "O": [[7.73, 6.04, 3.03], [5.89, 5.12, 4.54], [9.76, 2.77, 1.51], [6.05, 6.55, 6.79], [2.11, 1.55, 9.24], [8.98, 5.43, 5.14], [2.13, 8.77, 4.89], [8.69, 4.0, 7.57], [4.47, 1.61, 2.3], [2.46, 2.63, 3.64], [6.21, 4.27, 8.35], [7.82, 3.41, 3.5], [6.02, 4.52, 1.94], [9.91, 8.61, 9.23], [4.15, 5.03, 9.6], [1.68, 8.9, 2.12], [10.81, 1.08, 0.08], [3.76, 4.07, 1.26], [3.61, 8.64, 0.21], [1.78, 4.55, 8.37], [10.37, 6.06, 2.86], [6.27, 7.75, 1.64], [4.71, 10.05, 5.48], [6.66, 0.08, 9.91], [4.09, 0.45, 7.77], [3.98, 6.82, 5.2], [3.94, 2.98, 7.94], [2.35, 6.85, 9.28], [2.3, 5.84, 3.36]], "Si": [[9.49, 9.17, 4.4], [2.79, 1.44, 2.33], [6.87, 4.65, 3.31], [9.56, 2.6, 8.67], [5.57, 6.56, 5.23], [0.26, 2.16, 6.25], [1.62, 1.35, 10.78], [6.79, 1.65, 10.32], [4.86, 3.65, 9.07], [2.54, 5.34, 9.58], [2.97, 1.66, 7.86], [4.65, 9.89, 7.13], [6.58, 7.76, 7.68], [2.66, 5.9, 4.88], [2.98, 2.72, 5.18], [2.23, 9.5, 0.65], [9.4, 6.63, 3.98], [1.59, 4.77, 6.78], [0.07, 7.42, 6.6], [9.6, 4.97, 6.57], [9.23, 7.07, 9.02], [7.25, 3.15, 7.78], [1.67, 9.76, 3.71], [6.43, 9.51, 5.15], [7.16, 7.64, 2.97]], "Sr": [[0.35, 3.85, 3.31], [7.13, 5.56, 10.76], [3.84, 6.46, 1.73], [10.36, 7.96, 1.22], [8.36, 10.64, 7.95], [5.61, 10.24, 1.13]]}}, "density": {"method": "The volume that VASP's r²SCAN+rVV10 gave after the learned potential's quench.", "known_error": "It was 4% from the measured density (root mean square) in 45 oxide glasses and dense films.", "g_per_cm3": 3.06}, "thermal_conductivity": {"method": "Calculated by the harmonic theory of Allen and Feldman, in r²SCAN+rVV10 without spin, by our plane-wave PAW DFT code. That relaxed the cell's atoms again at its volume, to 0.003 eV/Å, and found its force constants by perturbation theory, at 500 eV and Γ. They were interpolated to 4×4×4 wavevectors, with the long-ranged forces of the Born charges. A mode's diffusivity sums its couplings to the others by the heat flux, and we gave that sum's delta function a Gaussian's standard deviation of 1.6 meV, which is four spacings of the lower half of the modes. The modes have Bose–Einstein statistics, and the structure is frozen at every temperature. Anharmonicity, the long free paths of sound waves, any electrons' heat and a film's interfaces are left out.", "known_error": "It usually reads low, and it failed its check on films. For about 55 bulk oxide glasses at room temperature, it gave a median 0.8 of the measured value, and 0.65 to 1.1 for eight in ten. About a quarter of those were measured as diffusivities, which we multiplied by our own heat capacities. For 19 oxide and nitride films the median was 0.8 too, but that range was 0.5 to 1.6, and it predicted the changes between one laboratory's films no better than assuming none. In–Zn and In–Ga–Zn oxides read 0.45 to 0.75, and no oxide of Hf or Zr could be checked. Other temperatures are nearly unchecked, and the cold values can be much lower still, as Si₃N₄'s was at 100 K.", "at_300_k_w_per_m_k": 0.924, "along_x_y_and_z_at_300_k_w_per_m_k": [1.04, 0.812, 0.922], "by_temperature_w_per_m_k": {"100 K": 0.403, "150 K": 0.597, "200 K": 0.74, "250 K": 0.846, "300 K": 0.924, "400 K": 1.03, "500 K": 1.09, "600 K": 1.13}}, "dielectric_response": {"method": "Perturbation theory in r²SCAN+rVV10 by our DFT code, on a shifted 2×2×2 mesh, with the ions' part from the harmonic modes at Γ. One soft mode can dominate that part in a cell.", "known_error": "These weren't themselves checked against measurements. In 356 oxide cells both constants were a median 2% above those of a method in VASP, whose static constant erred by about 25% against measured oxides. That one was 1.6 to 1.8 times too high for five of nine films with much La or Zr, and only 0.4 to 0.6 of the four highest measured constants, those of Nb₂O₅, SrTa₂O₆, LaLuO₃ and a bismuth borate.", "electronic_dielectric_constant": 3.23, "static_dielectric_constant": 10.8, "mean_born_charges_e": {"Al": 2.74, "B": 1.98, "N": -2.24, "O": -1.9, "Si": 3.17, "Sr": 2.51}}, "notes_on_the_results": {"caution": ["In this cell, as last relaxed in r²SCAN+rVV10 by our DFT code, boron has only two neighbours within 2 Å at 1 of 6 sites. The learned potential's fast quench often leaves such atoms, which a real glass needn't have. In r²SCAN+rVV10, cells with them typically have a harmonic mode at 1,800 to 2,100 cm⁻¹, which cells without them lack."]}, "run_times": ["r²SCAN+rVV10 relaxation, perturbation theory with a field and Allen–Feldman sums in our DFT code (102 atoms): 396 s on 16 vCPUs (AMD EPYC)."]}